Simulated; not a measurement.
{"material": "amorphous SiO₂/largely crystalline HfO₂ with an oxide layer of 50% Gd and 50% Sm, at 3.6×10¹⁴ cations/cm²", "family": "thinner and thicker dipole layers between amorphous silica and largely crystalline hafnia", "design": {"dopant": "Sm", "codopant": "Gd", "share": 50, "cations": 4}, "added_cations_1e14_per_cm2": {"Gd": 1.81, "Sm": 1.81}, "method": "Learned potentials made this structure. NEP89 quenched the two films, and PET-MAD relaxed them, and then, with every mass set to 25 u, melted the middle of the stack at 5000 K, held it at 3200 K for 4.5 ps, cooled it to 1400 K in 9 ps and then to 100 K, and relaxed it. r²SCAN in VASP at 420 eV (PAW, Γ point, dipole correction) then relaxed it for up to 12 steps, towards 0.12 eV/Å. Atoms tagged 0 stayed where the potentials put them, and those tagged 2 moved as one body. A threshold shift is the vacuum step of a blank, which is the same stack with a layer of HfO₂, less this stack's. The learned potential is poor for open 4f shells, so it melted Y in place of Gd, and only the DFT relaxation tells the two apart. There Gd is trivalent, with its 4f electrons held in the core, so their levels are left out of the gap. The learned potential is poor for open 4f shells, so it melted Y in place of Sm, and only the DFT relaxation tells the two apart. There Sm is trivalent, with its 4f electrons held in the core, so their levels are left out of the gap. Our DFT code has no PAW file of Eu, Gd or Yb with 4f in the core, so VASP calculated these cells. The undoped ones are our DFT code's. The blank's layer has as many cations as this one. What HSE06 adds to the blank is taken from a blank with eight. No cell was tested for whether bonds still join the silica to the hafnia.", "check_against_measurements": "At this dose the method failed its check. With La, Al and Y, mean shifts from the blank were 0.165 V off, where predicting no shift gives 0.166, though the three came out in the measured order. From the stack with no layer, which wasn't the check's zero, they were 0.05 V off. The measured values were interpolated or scaled from other doses, and the other elements and quantities are unchecked at this one. Measured with Gd alone, in other stacks: about −0.35 V from a cap of unknown dose, though +0.11 V without the gate's silicon overlayer (Caraveo-Frescas et al., Applied Physics Letters, 2012). No measured shift was compared for Sm.", "limits": "There is no silicon channel, gate metal or fixed charge, and the layer was put at the interface by hand. The potentials have no explicit long-range electrostatics. PET-MAD's energies favour large dipoles more than r²SCAN's do, so it probably exaggerates differences between layers. The slab's free faces can set its gap. The melt's height is fixed by an assumed volume for each oxide, which the added thickness mostly repeats.", "note": "This is one small glass. Its step scatters from glass to glass by 0.6 to 1.2 V, depending on the layer, so only the mean of many is a prediction. A state's shares are of its weight inside VASP's PAW spheres, and another division would give other shares.", "caution": "Some of these results are doubtful; see the notes after them.", "zero_of_the_shifts": "The blank only adds HfO₂ to HfO₂, which should shift nothing, yet its vacuum step lies 0.21 ± 0.05 V from that of the stack with no layer, for an unknown cause. So the zero of these shifts is unsure by about that much, and those from the blank were mostly more negative than the measured ones.", "threshold_shift_of_all_cells_V": {"mean": -0.301, "standard_error": 0.076, "cells": 128, "mean_from_the_stack_with_no_layer": -0.088}, "r2SCAN": {"vacuum_step_hafnia_less_silica_eV": -1.491, "slab_gap_eV": 4.446, "highest_filled_state_shares": {"O": 0.93, "Si": 0.0, "Hf": 0.06, "Sm": 0.0, "Gd": 0.01}, "lowest_empty_state_shares": {"O": 0.13, "Si": 0.0, "Hf": 0.86, "Sm": 0.0, "Gd": 0.0}, "threshold_shift_V": 0.684, "largest_force_left_eV_per_angstrom": 0.342, "dopants": {"Gd": {"effective_coordination_number": 4.59, "oxygen_bond_angstrom": 2.255, "share_of_its_oxygens_on_Si": 0.8, "share_of_its_oxygens_on_Hf": 0.5}, "Sm": {"effective_coordination_number": 5.29, "oxygen_bond_angstrom": 2.313, "share_of_its_oxygens_on_Si": 0.0, "share_of_its_oxygens_on_Hf": 1.0}}, "Si_O_Si_bridges": 40, "oxygens_on_one_Si": 16, "O_O_bonds": 0}, "HSE06_on_that_structure": {"slab_gap_eV": 5.534}, "structure_from_the_learned_potentials": {"cell_angstrom": [10.5, 10.5, 28.0], "elements": "O Si Si O O Si Si O O Si O O Si O O O O O Si O O O O O O O O O Si O O Si O O O Si Si O O O Si O O O Si O O Si O O Si Si Si O Si O O O O Si O O Si Si Si O Si Si O O O O Hf Hf O Hf Hf O O O Hf Hf O O O O O O O O O O Hf O O O Hf Hf Hf O O O O O O Hf O Hf O O O O O O O O O Hf Hf Hf O O O Hf O O O Hf O O Hf Hf Hf O O Hf O O Hf O O Hf O Hf O O Sm Gd Gd O O O O Sm", "tags": "1000101111101001001100001010101011101111000010000101110001101010001001101211121122121222121222211212211122211212112222212111111212112122221111221111111111", "positions_angstrom": [[10.26, 0.336, 9.691], [2.773, 7.508, 6.128], [5.548, 6.995, 6.932], [3.584, 1.217, 7.873], [1.2, 10.462, 11.788], [3.217, 6.475, 8.638], [9.926, 5.586, 10.673], [0.494, 6.205, 15.481], [2.411, 2.001, 10.047], [2.389, 2.591, 11.564], [7.584, 0.113, 9.809], [2.497, 7.604, 7.727], [1.106, 4.678, 15.372], [8.548, 8.969, 5.97], [0.393, 4.509, 6.706], [8.079, 9.164, 11.886], [6.854, 7.806, 7.444], [10.115, 5.268, 9.069], [3.666, 1.173, 9.464], [2.673, 8.514, 12.2], [9.142, 8.653, 8.54], [6.147, 5.694, 6.17], [2.276, 0.732, 5.74], [8.913, 0.657, 7.507], [9.054, 4.492, 11.535], [10.33, 0.14, 5.362], [0.671, 2.416, 11.677], [8.212, 4.478, 7.413], [0.108, 0.921, 11.139], [4.796, 1.503, 5.59], [7.603, 2.599, 9.296], [2.027, 4.667, 6.66], [3.108, 6.49, 10.263], [5.619, 1.481, 15.384], [5.021, 1.996, 9.868], [0.05, 9.358, 8.96], [6.059, 3.211, 9.459], [5.138, 9.258, 14.194], [3.201, 1.799, 12.661], [9.129, 1.096, 11.844], [6.69, 4.342, 6.871], [7.545, 0.778, 5.246], [4.416, 7.71, 5.975], [2.776, 3.269, 6.25], [7.745, 0.158, 11.431], [5.593, 3.934, 8.013], [2.401, 5.958, 5.692], [9.656, 5.201, 7.522], [9.346, 6.672, 6.911], [7.888, 3.564, 13.624], [8.824, 0.057, 5.975], [2.488, 5.659, 11.534], [2.189, 9.397, 10.99], [1.117, 8.652, 9.959], [1.202, 10.078, 6.068], [2.55, 5.073, 8.148], [4.798, 6.534, 8.292], [9.175, 7.016, 10.802], [6.143, 4.286, 10.659], [6.364, 1.635, 6.003], [7.521, 6.717, 12.728], [6.475, 1.238, 7.586], [8.721, 7.713, 12.23], [3.366, 1.736, 6.357], [7.773, 1.135, 8.569], [0.888, 9.844, 7.658], [4.818, 8.35, 15.438], [8.456, 7.984, 7.235], [6.737, 3.186, 5.758], [0.871, 5.766, 11.41], [3.406, 10.183, 10.15], [1.851, 8.677, 5.474], [4.312, 3.59, 18.428], [4.525, 2.2, 22.328], [2.701, 2.406, 17.999], [8.18, 3.386, 18.576], [1.001, 9.004, 18.457], [2.774, 1.052, 22.752], [9.905, 2.201, 18.48], [2.912, 6.042, 13.077], [2.772, 10.118, 21.225], [6.277, 10.116, 21.223], [5.409, 1.971, 18.394], [4.525, 3.453, 20.746], [4.921, 9.296, 16.805], [6.277, 8.744, 22.693], [9.775, 8.743, 22.704], [8.036, 8.705, 20.741], [4.353, 6.7, 17.91], [2.773, 6.305, 22.753], [6.22, 9.942, 19.042], [4.525, 0.729, 20.937], [9.772, 4.863, 21.229], [8.024, 5.981, 20.933], [6.276, 1.052, 22.751], [2.858, 9.526, 19.042], [9.852, 5.961, 17.252], [4.524, 7.451, 22.325], [4.185, 5.633, 14.838], [1.017, 8.705, 20.741], [8.027, 3.455, 20.744], [9.713, 9.776, 19.075], [0.546, 7.143, 18.192], [7.984, 4.692, 16.947], [1.024, 0.732, 20.936], [2.771, 4.864, 21.231], [4.523, 5.978, 20.938], [1.139, 3.347, 18.613], [6.318, 4.58, 19.027], [6.276, 3.493, 22.699], [0.731, 9.827, 16.736], [8.027, 0.732, 20.933], [3.377, 7.575, 15.217], [9.717, 4.767, 19.015], [1.024, 3.454, 20.749], [2.77, 8.744, 22.693], [6.274, 6.303, 22.752], [8.027, 2.199, 22.327], [6.274, 4.865, 21.228], [7.059, 4.864, 12.32], [4.526, 8.704, 20.741], [2.692, 4.55, 15.468], [2.677, 4.658, 19.156], [6.119, 0.63, 17.166], [5.122, 4.477, 16.608], [0.527, 4.003, 14.046], [7.656, 2.087, 17.092], [8.026, 7.451, 22.324], [5.746, 6.971, 15.629], [9.77, 3.491, 22.703], [7.936, 8.789, 18.596], [4.59, 8.44, 18.698], [1.021, 7.452, 22.326], [0.479, 4.119, 16.793], [9.771, 6.299, 22.753], [9.775, 10.113, 21.227], [9.774, 1.048, 22.754], [1.022, 5.98, 20.938], [6.316, 6.086, 17.525], [6.429, 7.45, 19.004], [9.604, 1.644, 14.744], [9.686, 2.826, 13.261], [2.774, 3.494, 22.704], [1.024, 2.198, 22.331], [6.568, 0.875, 12.193], [2.868, 4.104, 11.415], [9.632, 0.778, 16.713], [4.901, 0.704, 13.445], [1.497, 7.711, 13.845], [5.569, 4.666, 13.778], [7.829, 9.99, 16.98], [8.271, 7.201, 17.359], [9.977, 7.875, 13.203], [6.732, 3.367, 15.448]]}, "structure_after_r2SCAN": {"cell_angstrom": [10.5, 10.5, 28.0], "elements": "O Si Si O O Si Si O O Si O O Si O O O O O Si O O O O O O O O O Si O O Si O O O Si Si O O O Si O O O Si O O Si O O Si Si Si O Si O O O O Si O O Si Si Si O Si Si O O O O Hf Hf O Hf Hf O O O Hf Hf O O O O O O O O O O Hf O O O Hf Hf Hf O O O O O O Hf O Hf O O O O O O O O O Hf Hf Hf O O O Hf O O O Hf O O Hf Hf Hf O O Hf O O Hf O O Hf O Hf O O Sm Gd Gd O O O O Sm", "tags": "1000101111101001001100001010101011101111000010000101110001101010001001101211121122121222121222211212211122211212112222212111111212112122221111221111111111", "positions_angstrom": [[10.193, 0.348, 9.624], [2.773, 7.508, 6.128], [5.548, 6.995, 6.932], [3.584, 1.217, 7.873], [1.021, 10.565, 11.796], [3.217, 6.475, 8.638], [9.822, 5.691, 10.626], [0.306, 6.177, 15.207], [2.346, 2.136, 9.921], [2.221, 2.717, 11.44], [7.503, 0.096, 9.77], [2.497, 7.604, 7.727], [0.957, 4.665, 15.079], [8.548, 8.969, 5.97], [0.393, 4.509, 6.706], [7.872, 9.235, 11.891], [6.854, 7.806, 7.444], [10.115, 5.268, 9.069], [3.618, 1.262, 9.461], [2.657, 8.857, 12.418], [9.142, 8.653, 8.54], [6.147, 5.694, 6.17], [2.276, 0.732, 5.74], [8.913, 0.657, 7.507], [8.955, 4.571, 11.435], [10.33, 0.14, 5.362], [0.507, 2.502, 11.456], [8.212, 4.478, 7.413], [-0.038, 0.982, 11.053], [4.796, 1.503, 5.59], [7.594, 2.593, 9.312], [2.027, 4.667, 6.66], [3.046, 6.594, 10.256], [5.392, 1.233, 15.071], [4.987, 2.038, 9.872], [0.05, 9.358, 8.96], [6.048, 3.223, 9.446], [5.26, 9.095, 13.923], [3.001, 1.904, 12.542], [8.981, 1.16, 11.735], [6.69, 4.342, 6.871], [7.545, 0.778, 5.246], [4.416, 7.71, 5.975], [2.776, 3.269, 6.25], [7.59, 0.216, 11.394], [5.593, 3.934, 8.013], [2.401, 5.958, 5.692], [9.656, 5.201, 7.522], [9.346, 6.672, 6.911], [7.739, 3.731, 13.417], [8.824, 0.057, 5.975], [2.332, 5.796, 11.509], [2.113, 9.536, 11.088], [1.124, 8.73, 10.016], [1.202, 10.078, 6.068], [2.55, 5.073, 8.148], [4.798, 6.534, 8.292], [9.011, 7.098, 10.761], [6.097, 4.36, 10.571], [6.364, 1.635, 6.003], [7.479, 6.804, 12.782], [6.475, 1.238, 7.586], [8.6, 7.826, 12.2], [3.366, 1.736, 6.357], [7.773, 1.135, 8.569], [0.888, 9.844, 7.658], [4.836, 8.256, 15.167], [8.456, 7.984, 7.235], [6.737, 3.186, 5.758], [0.737, 5.956, 11.353], [3.35, 10.329, 10.272], [1.851, 8.677, 5.474], [4.1, 3.488, 18.071], [4.343, 2.101, 21.956], [2.468, 2.343, 17.596], [8.026, 3.265, 18.246], [0.823, 8.813, 18.064], [2.592, 0.953, 22.38], [9.757, 2.112, 18.114], [2.726, 6.199, 13.029], [2.59, 10.019, 20.853], [6.095, 10.017, 20.851], [5.122, 1.85, 18.012], [4.342, 3.354, 20.374], [4.83, 9.2, 16.524], [6.094, 8.644, 22.321], [9.593, 8.643, 22.332], [7.853, 8.606, 20.369], [4.185, 6.571, 17.596], [2.59, 6.205, 22.381], [6.064, 9.859, 18.718], [4.342, 0.63, 20.565], [9.59, 4.763, 20.857], [7.842, 5.882, 20.561], [6.093, 0.952, 22.379], [2.654, 9.388, 18.642], [9.649, 5.852, 16.943], [4.342, 7.352, 21.953], [3.998, 5.631, 14.643], [0.834, 8.606, 20.369], [7.845, 3.356, 20.372], [9.578, 9.663, 18.648], [0.389, 6.961, 17.919], [7.821, 4.574, 16.662], [0.841, 0.633, 20.564], [2.589, 4.765, 20.859], [4.341, 5.879, 20.566], [0.948, 3.294, 18.261], [6.145, 4.453, 18.702], [6.094, 3.394, 22.327], [0.577, 9.357, 16.163], [7.844, 0.633, 20.561], [3.343, 7.58, 15.086], [9.552, 4.66, 18.684], [0.841, 3.354, 20.377], [2.588, 8.645, 22.321], [6.092, 6.204, 22.38], [7.844, 2.1, 21.954], [6.092, 4.766, 20.856], [6.905, 5.035, 12.224], [4.343, 8.604, 20.369], [2.525, 4.544, 15.298], [2.489, 4.563, 18.807], [5.924, 0.51, 16.859], [4.937, 4.392, 16.322], [0.448, 3.975, 13.739], [7.458, 1.928, 16.868], [7.844, 7.352, 21.952], [5.688, 6.849, 15.398], [9.588, 3.392, 22.331], [7.753, 8.696, 18.244], [4.41, 8.32, 18.349], [0.839, 7.353, 21.954], [0.266, 4.062, 16.454], [9.589, 6.2, 22.381], [9.592, 10.014, 20.854], [9.592, 0.949, 22.382], [0.84, 5.88, 20.565], [6.168, 5.96, 17.238], [6.243, 7.375, 18.662], [9.307, 1.768, 14.477], [9.481, 2.951, 12.981], [2.592, 3.394, 22.332], [0.841, 2.099, 21.959], [6.408, 0.99, 12.097], [2.669, 4.236, 11.336], [9.491, 0.617, 16.318], [4.606, 0.458, 13.103], [1.288, 8.069, 14.108], [5.361, 4.74, 13.513], [7.642, 9.847, 16.626], [8.104, 7.09, 17.075], [9.89, 8.093, 13.097], [6.501, 3.184, 15.13]]}, "notes_on_the_results": {"known_limit": "Where our DFT code holds a lanthanide's 4f shell in the core, it uses pslibrary's PAW files with an added f projector. That projector was set by agreement with VASP, so a repeat in VASP isn't wholly independent. "}, "run_times": ["melt and quench of 2 cells with the learned potential PET-MAD, 64 runs (154 atoms): 2,703 to 4,880 s each on 4 vCPUs (AMD EPYC).", "r²SCAN relaxation in VASP, 128 runs (154 atoms): 825 to 3,685 s each on 16 vCPUs (AMD EPYC, Intel Xeon).", "HSE06 single point in VASP, 4 runs (154 atoms): 1,452 to 1,565 s each on 16 vCPUs (AMD EPYC)."]}